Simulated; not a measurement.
{"material": "Si₀.₆₂₅Ge₀.₃₄₃₇₅Sn₀.₀₃₁₂₅/Si₀.₂₅Ge₀.₇₅ on Si₀.₂₅Ge₀.₇₅(001)", "family": "junctions of silicon, germanium and tin", "design": {"substrate": "Si0.25Ge0.75", "face": "001", "first": "Si0.625Ge0.34375Sn0.03125", "second": "Si0.25Ge0.75"}, "junction": "Si₀.₆₂₅Ge₀.₃₄₃₇₅Sn₀.₀₃₁₂₅/Si₀.₂₅Ge₀.₇₅ on Si₀.₂₅Ge₀.₇₅(001)", "substrate": "Si0.25Ge0.75", "face": "001", "method": "VASP. Each layer is strained to the substrate's lattice and relaxed in r²SCAN+rVV10. Its band edges are HSE06's, plus the shift that spin–orbit coupling gives the valence edge in r²SCAN. A superlattice of the two, relaxed in r²SCAN, lines them up. An alloy's conduction edge is the centre of its lowest unfolded valley. Its valence edge comes from the centre of its cell's three top levels, split again by the standard three-band formula, with its parents' calculated splitting under this strain and the cell's own strength of spin–orbit coupling.", "check_against_measurements": {"summary": "Against 19 measured junctions on (001), the barrier for holes missed by 0.10 eV on average, which passed narrowly. Most were measured by only one laboratory each, 17 have pure silicon as one side, and only three differ in tin, by up to 10%. The four barriers for electrons all join silicon to alloys with at most 35% germanium, so those in germanium-rich or tin alloys are unchecked, as are junctions of germanium with its tin alloys, the (110) face and the gaps.", "properties": {"barrier for holes": {"bar": "met", "least_change_taken_as_resolved": "0.2 eV"}, "barrier for electrons": {"bar": "missed, with only four measured junctions against the six needed, though those were 0.05 eV off on average", "least_change_taken_as_resolved": "0.2 eV"}}}, "limits": "The atoms are at rest and the interfaces abrupt. Each layer is taken as coherent and uniform, whether or not it could be grown so. This method's gaps are mostly too small, by up to about 0.3 eV in cubic III–V compounds, 0.5 in cubic II–VI ones and 0.9 in ZnO, so it can close a narrow gap that is really open. Against the centre of the top levels in cells of 256 atoms, in r²SCAN without spin–orbit coupling, an alloy's valence edge was mostly within 0.04 eV, but up to 0.12 too low in alloys of very unlike anions, whose highest, partly localised level lay up to 0.18 above it. The small cell also mixes the valleys, so the conduction edge can lie 0.3 eV above the cell's lowest level, and is then uncertain by about 0.1.", "definition": "A barrier is the step in energy that a carrier meets in passing from the first layer into the second, as the mean of the superlattice's two interfaces. For electrons it is the second layer's conduction edge less the first's, and for holes the first layer's valence edge less the second's.", "barriers_eV": {"HSE06": {"electrons": 0.324, "holes": -0.15}, "HSE06 with spin–orbit coupling": {"electrons": 0.324, "holes": -0.201}}, "alignment_as_calculated": "of type II, with electrons in the first layer and holes in the second, whose edges lie 0.60 eV apart", "first_layer": {"material": "Si0.625Ge0.34375Sn0.03125", "cell": "one special quasirandom structure of 32 atoms", "unstrained_a_by_Vegards_law_A": 5.541, "mean_strain_in_plane_percent": 0.99, "strain_along_growth_axis_percent": -0.97, "mean_tensile_stress_in_plane_GPa": 1.8, "mean_bond_lengths_A": {"Ge–Ge": 2.452, "Ge–Sn": 2.572, "Si–Ge": 2.408, "Si–Si": 2.373, "Si–Sn": 2.537}, "band_gap_eV": {"HSE06": 0.829, "HSE06 with spin–orbit coupling": 0.802}, "HSE06_valleys_above_conduction_edge_eV": {"Δ": [0.21, 0.21, 0.0], "X": [0.29, 0.31, 0.12], "L": [0.62, 0.61, 0.6, 0.59], "Γ": [1.7]}, "splitting_of_top_two_valence_bands_from_its_parents_under_this_strain_eV": 0.101, "small_cells_own_highest_level_above_the_valence_edge_eV": -0.009, "structure_before_relaxing": {"cell_A": [[7.914, 0.0, 0.0], [0.0, 7.914, 0.0], [0.0, 0.0, 10.98]], "symbols": ["Ge", "Ge", "Si", "Sn", "Si", "Si", "Si", "Ge", "Si", "Si", "Si", "Si", "Si", "Ge", "Si", "Si", "Ge", "Si", "Ge", "Si", "Si", "Ge", "Si", "Ge", "Ge", "Ge", "Ge", "Si", "Si", "Si", "Si", "Si"], "positions_A": [[0.0, 0.0, 0.686], [1.978, 0.0, 2.059], [1.978, 1.978, 3.431], [0.0, 1.978, 4.804], [0.0, 0.0, 6.176], [1.978, 0.0, 7.548], [1.978, 1.978, 8.921], [0.0, 1.978, 10.293], [0.0, 3.957, 0.686], [1.978, 3.957, 2.059], [1.978, 5.935, 3.431], [0.0, 5.935, 4.804], [0.0, 3.957, 6.176], [1.978, 3.957, 7.548], [1.978, 5.935, 8.921], [0.0, 5.935, 10.293], [3.957, 0.0, 0.686], [5.935, 0.0, 2.059], [5.935, 1.978, 3.431], [3.957, 1.978, 4.804], [3.957, 0.0, 6.176], [5.935, 0.0, 7.548], [5.935, 1.978, 8.921], [3.957, 1.978, 10.293], [3.957, 3.957, 0.686], [5.935, 3.957, 2.059], [5.935, 5.935, 3.431], [3.957, 5.935, 4.804], [3.957, 3.957, 6.176], [5.935, 3.957, 7.548], [5.935, 5.935, 8.921], [3.957, 5.935, 10.293]]}, "structure_after_relaxing": {"cell_A": [[7.914, 0.0, 0.0], [0.0, 7.914, 0.0], [0.0, 0.0, 10.975]], "symbols": ["Ge", "Ge", "Si", "Sn", "Si", "Si", "Si", "Ge", "Si", "Si", "Si", "Si", "Si", "Ge", "Si", "Si", "Ge", "Si", "Ge", "Si", "Si", "Ge", "Si", "Ge", "Ge", "Ge", "Ge", "Si", "Si", "Si", "Si", "Si"], "positions_A": [[-0.021, -0.025, 0.681], [2.0, -0.025, 2.084], [2.089, 2.013, 3.363], [0.022, 1.978, 4.831], [0.034, -0.118, 6.262], [1.991, -0.027, 7.568], [1.974, 1.954, 8.876], [0.004, 2.005, 10.261], [0.038, 3.983, 0.68], [1.976, 3.984, 2.062], [1.978, 5.904, 3.476], [0.026, 5.935, 4.841], [-0.024, 4.074, 6.26], [1.996, 3.982, 7.562], [1.993, 5.959, 8.943], [0.005, 5.911, 10.268], [3.981, -0.048, 0.651], [5.917, -0.027, 2.041], [5.824, 1.951, 3.363], [3.93, 1.984, 4.818], [3.919, -0.006, 6.162], [5.919, -0.027, 7.558], [5.94, 2.01, 8.874], [3.954, 1.979, 10.238], [3.921, 4.004, 0.652], [5.944, 3.984, 2.02], [5.938, 5.962, 3.477], [3.932, 5.932, 4.829], [3.976, 3.963, 6.161], [5.916, 3.984, 7.551], [5.92, 5.903, 8.943], [3.954, 5.934, 10.24]]}}, "second_layer": {"material": "Si0.25Ge0.75", "cell": "one special quasirandom structure of 32 atoms", "unstrained_a_by_Vegards_law_A": 5.596, "mean_strain_in_plane_percent": 0.0, "strain_along_growth_axis_percent": -0.19, "mean_tensile_stress_in_plane_GPa": 0.2, "mean_bond_lengths_A": {"Ge–Ge": 2.441, "Si–Ge": 2.403, "Si–Si": 2.367}, "band_gap_eV": {"HSE06": 1.003, "HSE06 with spin–orbit coupling": 0.925}, "HSE06_valleys_above_conduction_edge_eV": {"Δ": [0.05, 0.04, 0.0], "X": [0.18, 0.15, 0.09], "L": [0.11, 0.12, 0.1, 0.13], "Γ": [0.69]}, "splitting_of_top_two_valence_bands_from_its_parents_under_this_strain_eV": 0.0, "small_cells_own_highest_level_above_the_valence_edge_eV": 0.003, "structure_before_relaxing": {"cell_A": [[7.914, 0.0, 0.0], [0.0, 7.914, 0.0], [0.0, 0.0, 11.192]], "symbols": ["Ge", "Ge", "Ge", "Ge", "Si", "Ge", "Ge", "Ge", "Ge", "Ge", "Ge", "Ge", "Si", "Si", "Ge", "Ge", "Ge", "Ge", "Ge", "Si", "Ge", "Ge", "Ge", "Ge", "Ge", "Ge", "Si", "Ge", "Si", "Ge", "Si", "Si"], "positions_A": [[0.0, 0.0, 0.7], [1.978, 0.0, 2.098], [1.978, 1.978, 3.498], [0.0, 1.978, 4.896], [0.0, 0.0, 6.296], [1.978, 0.0, 7.694], [1.978, 1.978, 9.094], [0.0, 1.978, 10.492], [0.0, 3.957, 0.7], [1.978, 3.957, 2.098], [1.978, 5.935, 3.498], [0.0, 5.935, 4.896], [0.0, 3.957, 6.296], [1.978, 3.957, 7.694], [1.978, 5.935, 9.094], [0.0, 5.935, 10.492], [3.957, 0.0, 0.7], [5.935, 0.0, 2.098], [5.935, 1.978, 3.498], [3.957, 1.978, 4.896], [3.957, 0.0, 6.296], [5.935, 0.0, 7.694], [5.935, 1.978, 9.094], [3.957, 1.978, 10.492], [3.957, 3.957, 0.7], [5.935, 3.957, 2.098], [5.935, 5.935, 3.498], [3.957, 5.935, 4.896], [3.957, 3.957, 6.296], [5.935, 3.957, 7.694], [5.935, 5.935, 9.094], [3.957, 5.935, 10.492]]}, "structure_after_relaxing": {"cell_A": [[7.914, 0.0, 0.0], [0.0, 7.914, 0.0], [0.0, 0.0, 11.171]], "symbols": ["Ge", "Ge", "Ge", "Ge", "Si", "Ge", "Ge", "Ge", "Ge", "Ge", "Ge", "Ge", "Si", "Si", "Ge", "Ge", "Ge", "Ge", "Ge", "Si", "Ge", "Ge", "Ge", "Ge", "Ge", "Ge", "Si", "Ge", "Si", "Ge", "Si", "Si"], "positions_A": [[-0.004, -0.005, 0.7], [1.989, -0.004, 2.1], [2.006, 1.983, 3.525], [-0.0, 1.983, 4.945], [-0.008, -0.012, 6.29], [1.959, -0.006, 7.651], [1.974, 2.008, 9.035], [-0.0, 1.987, 10.468], [-0.008, 3.963, 0.706], [1.984, 3.962, 2.094], [1.974, 5.932, 3.51], [-0.024, 5.93, 4.917], [0.017, 3.968, 6.311], [1.984, 3.962, 7.631], [2.005, 5.904, 9.051], [-0.023, 5.928, 10.438], [3.963, -0.035, 0.668], [5.927, -0.027, 2.13], [5.909, 1.987, 3.533], [3.957, 2.009, 4.921], [3.965, 0.02, 6.262], [5.955, -0.028, 7.68], [5.94, 1.983, 9.057], [3.958, 1.982, 10.46], [3.967, 3.992, 0.674], [5.931, 3.985, 2.125], [5.938, 5.928, 3.517], [3.979, 5.905, 4.894], [3.938, 3.94, 6.284], [5.928, 3.983, 7.657], [5.91, 5.93, 9.072], [3.979, 5.932, 10.431]]}}, "superlattice_before_relaxing": {"cell_A": [[7.914, 0.0, 0.0], [0.0, 7.914, 0.0], [0.0, 0.0, 33.219]], "symbols": ["Ge", "Ge", "Si", "Sn", "Si", "Si", "Si", "Ge", "Si", "Si", "Si", "Si", "Si", "Ge", "Si", "Si", "Ge", "Si", "Ge", "Si", "Si", "Ge", "Si", "Ge", "Ge", "Ge", "Ge", "Si", "Si", "Si", "Si", "Si", "Ge", "Ge", "Si", "Sn", "Si", "Si", "Si", "Si", "Ge", "Si", "Ge", "Si", "Ge", "Ge", "Ge", "Si", "Ge", "Ge", "Ge", "Ge", "Si", "Ge", "Ge", "Ge", "Ge", "Ge", "Ge", "Ge", "Si", "Si", "Ge", "Ge", "Ge", "Ge", "Ge", "Si", "Ge", "Ge", "Ge", "Ge", "Ge", "Ge", "Si", "Ge", "Si", "Ge", "Si", "Si", "Ge", "Ge", "Ge", "Ge", "Ge", "Ge", "Ge", "Ge", "Ge", "Ge", "Ge", "Si", "Ge", "Ge", "Si", "Ge"], "positions_A": [[7.893, 7.889, 0.681], [2.0, 7.889, 2.084], [2.089, 2.013, 3.363], [0.022, 1.978, 4.831], [0.034, 7.795, 6.262], [1.991, 7.887, 7.568], [1.974, 1.954, 8.876], [0.004, 2.005, 10.261], [0.038, 3.983, 0.68], [1.976, 3.984, 2.062], [1.978, 5.904, 3.476], [0.026, 5.935, 4.841], [7.89, 4.074, 6.26], [1.996, 3.982, 7.562], [1.993, 5.959, 8.943], [0.005, 5.911, 10.268], [3.981, 7.866, 0.651], [5.917, 7.887, 2.041], [5.824, 1.951, 3.363], [3.93, 1.984, 4.818], [3.919, 7.908, 6.162], [5.919, 7.887, 7.558], [5.94, 2.01, 8.874], [3.954, 1.979, 10.238], [3.921, 4.004, 0.652], [5.944, 3.984, 2.02], [5.938, 5.962, 3.477], [3.932, 5.932, 4.829], [3.976, 3.963, 6.161], [5.916, 3.984, 7.551], [5.92, 5.903, 8.943], [3.954, 5.934, 10.24], [7.893, 7.889, 11.656], [2.0, 7.889, 13.058], [2.089, 2.013, 14.337], [0.022, 1.978, 15.805], [0.038, 3.983, 11.655], [1.976, 3.984, 13.036], [1.978, 5.904, 14.451], [0.026, 5.935, 15.816], [3.981, 7.866, 11.626], [5.917, 7.887, 13.016], [5.824, 1.951, 14.338], [3.93, 1.984, 15.793], [3.921, 4.004, 11.626], [5.944, 3.984, 12.995], [5.938, 5.962, 14.452], [3.932, 5.932, 15.804], [7.91, 7.909, 17.162], [1.989, 7.91, 18.562], [2.006, 1.983, 19.988], [7.913, 1.983, 21.407], [7.906, 7.902, 22.752], [1.959, 7.908, 24.113], [1.974, 2.008, 25.497], [7.914, 1.987, 26.931], [7.906, 3.963, 17.168], [1.984, 3.962, 18.556], [1.974, 5.932, 19.972], [7.89, 5.93, 21.379], [0.017, 3.968, 22.773], [1.984, 3.962, 24.093], [2.005, 5.904, 25.513], [7.891, 5.928, 26.9], [3.963, 7.879, 17.13], [5.927, 7.887, 18.592], [5.909, 1.987, 19.995], [3.957, 2.009, 21.383], [3.965, 0.02, 22.724], [5.955, 7.886, 24.142], [5.94, 1.983, 25.519], [3.958, 1.982, 26.922], [3.967, 3.992, 17.136], [5.931, 3.985, 18.587], [5.938, 5.928, 19.979], [3.979, 5.905, 21.357], [3.938, 3.94, 22.746], [5.928, 3.983, 24.119], [5.91, 5.93, 25.534], [3.979, 5.932, 26.893], [7.91, 7.909, 28.333], [1.989, 7.91, 29.733], [2.006, 1.983, 31.159], [7.913, 1.983, 32.578], [7.906, 3.963, 28.339], [1.984, 3.962, 29.727], [1.974, 5.932, 31.144], [7.89, 5.93, 32.55], [3.963, 7.879, 28.302], [5.927, 7.887, 29.764], [5.909, 1.987, 31.166], [3.957, 2.009, 32.554], [3.967, 3.992, 28.307], [5.931, 3.985, 29.759], [5.938, 5.928, 31.15], [3.979, 5.905, 32.528]]}, "superlattice_after_relaxing": {"cell_A": [[7.914, 0.0, 0.0], [0.0, 7.914, 0.0], [0.0, 0.0, 33.219]], "symbols": ["Ge", "Ge", "Si", "Sn", "Si", "Si", "Si", "Ge", "Si", "Si", "Si", "Si", "Si", "Ge", "Si", "Si", "Ge", "Si", "Ge", "Si", "Si", "Ge", "Si", "Ge", "Ge", "Ge", "Ge", "Si", "Si", "Si", "Si", "Si", "Ge", "Ge", "Si", "Sn", "Si", "Si", "Si", "Si", "Ge", "Si", "Ge", "Si", "Ge", "Ge", "Ge", "Si", "Ge", "Ge", "Ge", "Ge", "Si", "Ge", "Ge", "Ge", "Ge", "Ge", "Ge", "Ge", "Si", "Si", "Ge", "Ge", "Ge", "Ge", "Ge", "Si", "Ge", "Ge", "Ge", "Ge", "Ge", "Ge", "Si", "Ge", "Si", "Ge", "Si", "Si", "Ge", "Ge", "Ge", "Ge", "Ge", "Ge", "Ge", "Ge", "Ge", "Ge", "Ge", "Si", "Ge", "Ge", "Si", "Ge"], "positions_A": [[7.897, 7.915, 0.738], [2.011, 7.891, 2.114], [2.096, 2.015, 3.386], [0.025, 1.978, 4.844], [0.036, 7.791, 6.262], [1.99, 7.884, 7.567], [1.973, 1.953, 8.865], [0.005, 2.005, 10.245], [0.032, 3.957, 0.735], [1.987, 3.98, 2.08], [1.986, 5.9, 3.489], [0.026, 5.934, 4.841], [7.89, 4.077, 6.261], [1.994, 3.984, 7.561], [1.992, 5.959, 8.936], [0.006, 5.91, 10.253], [3.979, 7.905, 0.664], [5.908, 7.898, 2.067], [5.816, 1.948, 3.4], [3.927, 1.984, 4.845], [3.917, 7.905, 6.172], [5.921, 7.886, 7.555], [5.942, 2.011, 8.863], [3.954, 1.979, 10.222], [3.93, 3.966, 0.661], [5.936, 3.972, 2.053], [5.931, 5.964, 3.487], [3.932, 5.931, 4.843], [3.977, 3.965, 6.172], [5.918, 3.985, 7.549], [5.922, 5.901, 8.936], [3.953, 5.933, 10.224], [7.892, 7.888, 11.633], [1.999, 7.89, 13.026], [2.084, 2.007, 14.308], [0.014, 1.972, 15.766], [0.041, 3.983, 11.631], [1.971, 3.983, 13.016], [1.973, 5.91, 14.419], [0.027, 5.94, 15.784], [3.983, 7.865, 11.603], [5.919, 7.885, 12.99], [5.825, 1.956, 14.294], [3.936, 1.986, 15.735], [3.917, 4.004, 11.607], [5.948, 3.987, 12.959], [5.943, 5.958, 14.421], [3.93, 5.931, 15.751], [7.918, 7.802, 17.257], [2.01, 7.902, 18.609], [2.0, 1.987, 20.01], [7.906, 1.983, 21.419], [7.903, 7.898, 22.754], [1.953, 7.911, 24.119], [1.971, 2.01, 25.5], [7.915, 1.992, 26.927], [7.907, 4.068, 17.235], [1.999, 3.97, 18.588], [2.009, 5.928, 20.013], [7.888, 5.93, 21.374], [0.013, 3.972, 22.777], [1.981, 3.959, 24.098], [2.006, 5.904, 25.512], [7.891, 5.924, 26.897], [3.944, 7.913, 17.115], [5.896, 7.872, 18.611], [5.91, 1.989, 19.993], [3.961, 2.011, 21.39], [3.966, 0.031, 22.745], [5.959, 7.888, 24.152], [5.944, 1.984, 25.524], [3.959, 1.98, 26.92], [3.955, 3.96, 17.122], [5.906, 4.002, 18.602], [5.902, 5.928, 20.01], [3.982, 5.903, 21.415], [3.941, 3.929, 22.769], [5.93, 3.981, 24.129], [5.911, 5.929, 25.536], [3.981, 5.933, 26.89], [7.909, 7.912, 28.312], [1.979, 7.91, 29.711], [2.011, 1.976, 31.139], [7.926, 2.005, 32.557], [7.908, 3.96, 28.338], [1.99, 3.962, 29.719], [1.96, 5.939, 31.121], [7.892, 5.909, 32.551], [3.967, 7.877, 28.301], [5.941, 7.89, 29.752], [5.91, 1.986, 31.162], [3.952, 1.977, 32.539], [3.969, 3.994, 28.298], [5.931, 3.981, 29.749], [5.955, 5.929, 31.128], [3.981, 5.937, 32.46]]}, "run_times": ["r²SCAN+rVV10 relaxation of a strained layer in VASP, 2 runs (32 atoms): 1,491 to 1,595 s each on 16 vCPUs (AMD EPYC).", "r²SCAN and HSE06 levels of a strained layer in VASP, 2 runs (32 atoms): 1,495 to 3,359 s each on 16 vCPUs (AMD EPYC).", "r²SCAN levels of a strained layer, without and with spin–orbit coupling, in VASP, 2 runs (32 atoms): 431 to 682 s each on 16 vCPUs (AMD EPYC, Intel Xeon).", "r²SCAN relaxation of the superlattice in VASP (96 atoms): 1,507 s on 60 vCPUs (AMD EPYC)."]}